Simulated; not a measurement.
{"formula": "NiInF6", "space_group": "P-1", "property": "relaxed structure and formation energy", "method": {"name": "r²SCAN+U (U = 2.4 eV on Ni)", "program": "dft", "known_error": "On oxides and halides with a U in our tests, it missed measured formation enthalpies by 0.03 eV per atom and volumes by 1% on average. Its competing phases and elements may have used one too. Put on one zero, their energies agreed within 0.13 meV per atom in nine of ten, but about one magnetic run in fifty ended in another state."}, "notes": ["A learned potential took the relaxation's first steps, and DFT finished it. No distortion of lower symmetry was looked for, except any that an order of spins or orbitals brings, so the crystal may be unstable against one.", "The hull is built from a list of measured and predicted phases of these elements, in the same method. Most of those were relaxed by a learned potential and then loosely by DFT, which in a few left the potential's cell as it was.", "The energies of the metals with a U, and of O₂, F₂ and Cl₂, each have a shift that is fitted to measured formation enthalpies.", "In our tests on fluorides of Cr and Co, the method favoured the metal's higher valence by about 0.2 eV per metal atom, which bears on the energy above the hull.", "A label such as F1 counts that element's sites, in the structure's order.", "The formation energy is relative to Ni's fitted energy, tetragonal In and F₂'s fitted energy.", "In our tests on five chlorides and bromides, the gap in r²SCAN with a U was up to 1.5 eV too narrow. We have tested no fluoride, whose gap may be several eV too narrow.", "r²SCAN+U can choose the wrong magnetic order, or give one to a crystal that really has none.", "With a U, an order of the d orbitals can distort a crystal far more than it really does."], "caution": "Some of these results are doubtful; see the notes after them.", "values": {"formation_energy_eV_per_atom": -2.311, "energy_above_hull_meV_per_atom": 23, "band_gap_eV": 1.04, "gap_is_direct": false, "least_direct_gap_eV": 1.26, "density_g_per_cm3": 4.83, "volume_Å3_per_atom": 12.35, "magnetic_order": "ferromagnetic", "kind_of_order_is_decided_in_this_method": false, "net_moment_μB_per_formula_unit": 1.0, "dimensions_of_bonding": 3, "is_polar": false, "nearest_neighbours_Å": {"Ni–F": 1.82, "In–F": 2.03}, "neighbours": {"Ni": "6 F (4 at 1.82 and 2 at 1.98 Å) [NiF₆ octahedron]", "In": "6 F (2 at 2.03 and 4 at 2.12 Å) [InF₆ octahedron]", "F1": "1 Ni at 1.82 Å and 1 In at 2.12 Å (Ni–F–In 136°)", "F2": "1 Ni at 1.98 Å and 1 In at 2.03 Å (Ni–F–In 138°)", "F3": "1 Ni at 1.82 Å and 1 In at 2.12 Å (Ni–F–In 137°)"}, "shortest_distances_of_other_pairs_Å": {"Ni–In": 3.65}, "lowest_mixture_of_other_formulas": [{"formula": "InF3", "space_group": "R-3c", "share_of_atoms": 0.5, "formation_energy_eV_per_atom": -2.82, "structure_is_from": "the Materials Project"}, {"formula": "NiF3", "space_group": "R-3", "share_of_atoms": 0.5, "formation_energy_eV_per_atom": -1.849, "structure_is_from": "the Materials Project"}], "energy_above_that_mixture_meV_per_atom": 23}, "structure": {"cell": {"a": 4.911, "b": 4.969, "c": 5.35, "alpha": 64.76, "beta": 62.79, "gamma": 62.14}, "sites": [["Ni", "1a", 0, 0, 0], ["In", "1h", 0.5, 0.5, 0.5], ["F", "2i", 0.0807, 0.7732, 0.7678], ["F", "2i", 0.2385, 0.6139, 0.2445], ["F", "2i", 0.372, 0.0893, 0.765]], "relaxed_in": "r²SCAN+U (U = 2.4 eV on Ni)", "before_relaxation": {"source": "a calculated one, made by putting other elements into a structure from the Materials Project or the Crystallography Open Database and relaxing it with the learned potential PET-OMat", "space_group": "R-3", "cell": {"a": 5.215, "c": 13.892}, "sites": [["Ni", "3a", 0, 0, 0], ["In", "3b", 0, 0, 0.5], ["F", "18f", 0.0203, 0.3819, 0.7464]]}}, "notes_on_the_results": {"notes": ["The lowest orders that were compared lie within 1 meV per magnetic atom of each other, so in this method the crystal would order only below about 10 K, if at all, unless other pairs of spins couple more strongly.", "The crystal's relaxation began in space group R-3 with 8 atoms in the primitive cell, and didn't keep that symmetry.", "Through its 6 F, Ni shares corners with 6 In. Through its 6 F, In shares corners with 6 Ni.", "No other structure of this formula was found to lie lower.", "The magnetic order is undecided, since the lowest states are too close to rank with confidence.", "The gap depends on the order: in r²SCAN+U and on the same k-points, another state, with opposed spins and no net moment, has a gap that is 0.15 eV wider.", "Occupations of the d shells' natural orbitals, out of 1 for each spin, with U = 2.4 eV on Ni: Ni, majority 1.00 × 3, 0.99, 0.46 and minority 1.00 × 3, 0.29, 0.19.", "The electrons with a U may settle in several states, and this is the lowest that a search found in this cell. The orbitals with a U have less symmetry than the starting structure, and the atoms were free to follow.", "The band gap is indirect, from Γ to the zone-boundary point k = (0.5, 0, 0). Both edges of the gap belong to the majority spin. The least direct gap within one spin lies at a point near k = (0.31, 0.18, −0.1). Here k is in the reciprocal axes of the conventional cell."]}, "run_times": {"relaxation_and_ground_state": ["r²SCAN+U single point, 22 runs: from 7 s (8 atoms, 4×4×4 k-mesh, light settings) to 49 s (8 atoms, 98 k-points, spin-polarised) on 4 vCPUs (AMD EPYC), summing to 6.2 min.", "r²SCAN+U single point, 3 runs (spin-polarised): from 15 s (8 atoms, 448 k-points) to 32 s (16 atoms, 224 k-points) on 16 vCPUs (AMD EPYC), summing to 63 s.", "r²SCAN+U search for the lowest filling of the orbitals, 5 runs (8 atoms, 3×3×3 k-mesh, spin-polarised, light settings): 17 s to 2.2 min each on 4 vCPUs (AMD EPYC), summing to 5.7 min.", "r²SCAN+U relaxation (8 atoms, 98 k-points, spin-polarised, 7 steps): 17 s on 4 vCPUs (AMD EPYC).", "r²SCAN+U relaxation, 2 runs (8 atoms, spin-polarised): 32 s (5×5×5 k-mesh, 16 steps) and 48 s (6×6×6 k-mesh, 18 steps) on 16 vCPUs (AMD EPYC).", "r²SCAN+U single point, 2 runs (8 atoms, 98 k-points, spin-polarised): 14 to 57 s each on 4 vCPUs (AMD EPYC).", "r²SCAN+U single point with band energies, 3 runs (8 atoms, 448 k-points, spin-polarised): from 15 s (bands at 30 k-points) to 19 s (bands at 59 k-points) on 16 vCPUs (AMD EPYC), summing to 52 s.", "Together these used 1.8 vCPU-hours."]}}